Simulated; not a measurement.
{"formula": "Rb2SrPuO6", "space_group": "Fm-3m", "property": "orbital make-up of the electronic states", "method": {"name": "r²SCAN, with Löwdin's projections of the states", "program": "our DFT code", "known_error": "In our tests on 61 crystals, our DFT code and VASP agreed within 0.05 eV on a centre and 1 point on a share nine times in ten, but another choice of orbitals often changes a share by 10 to 60% of itself, and typically moves a centre by 0.1 eV, or by 0.3 for an early metal's d and 0.7 for a metal's p."}, "notes": ["Our DFT code projects the states on free atoms' orbitals, made orthogonal by Löwdin's method, and our own script averages over energy, so counts and shares are approximate.", "A shell's centre is the mean energy of the middle 80% of its filled states, over all its element's atoms, and its marks are the means around their 10% and 90% points. Its count includes its share of the bonds, so a formally empty shell has one too.", "What a shell has below the lowest energy that is counted, as in the 2s bands of N, O and F, is left out, so its count can be short.", "Energies are from the valence-band top, and states are counted down to −12 eV, or −17 for Rb 4p. A shell may have gaps between its marks, so its centre is a mean and needn't be a level. Weight in a distant band can pull a mark far out, and the centre too.", "In reality the 5f states of Pu are much changed by spin–orbit coupling and by correlation, which are left out, so their figures are only a rough guide.", "The shares of the highest filled and the lowest empty state are means over any states that are degenerate with them. Those within 0.3 eV can differ, since a flatter band nearby can outweigh that state.", "The rest of the states lies in shells that aren't named, such as most elements' outer s, or in no orbital, as between the atoms. Most metals' empty p shells aren't projected on, so their neighbours' counts and shares take in part of that weight.", "The empty d shell of Sr is projected on for the shares, and not for the counts.", "The d shells of Sr and Pu are wide enough to take in part of the neighbours' states, so their weight in the filled states can be too high.", "These states are calculated without spin–orbit coupling, which would split Rb 4p.", "The remaining notes are on the crystal's structure and ground state.", "The ground state's two gaps alone don't show whether spin–orbit coupling has inverted the bands.", "Where empty 5f levels set the gap, that in r²SCAN can be far narrower than a hybrid functional's, and we haven't tested it against measurement.", "With spin–orbit coupling a gap in r²SCAN is usually too narrow, unless the bands are inverted, so it needn't be nearer the real one than the gap without."], "values": {"filled_shells": {"Rb 4p": {"electrons_per_atom": 5.9, "centre_eV": -8.93, "lower_mark_eV": -9.0, "upper_mark_eV": -8.8}, "Pu 6d": {"electrons_per_atom": 1.7, "centre_eV": -2.91, "lower_mark_eV": -4.7, "upper_mark_eV": -2.7}, "Pu 5f": {"electrons_per_atom": 4.7, "centre_eV": -2.13, "lower_mark_eV": -2.6, "upper_mark_eV": -0.9}, "O 2p": {"electrons_per_atom": 4.7, "centre_eV": -1.66, "lower_mark_eV": -3.1, "upper_mark_eV": -0.1}}, "shares_within_0.3_eV_of_the_valence_band_top_percent": {"O 2p": 87, "Pu 5f": 6, "Sr 4d": 1, "the rest": 6}, "shares_within_0.3_eV_of_the_conduction_band_bottom_percent": {"Pu 5f": 99, "the rest": 1}, "shares_of_the_highest_filled_state_percent": {"O 2p": 84, "Pu 5f": 8, "Sr 4d": 1, "the rest": 7}, "shares_of_the_lowest_empty_state_percent": {"Pu 5f": 99, "the rest": 1}}, "structure": {"cell": {"a": 8.861}, "sites": [["Rb", "8c", 0.25, 0.25, 0.25], ["Sr", "4a", 0, 0, 0], ["Pu", "4b", 0.5, 0.5, 0.5], ["O", "24e", 0.2786, 0, 0]], "relaxed_in": "r²SCAN", "starting_structure": "a calculated one from the Alexandria database"}, "ground_state": {"method": "r²SCAN", "program": "our DFT code", "energy_above_hull_meV_per_atom": 48, "magnetic_order": "none"}, "notes_on_the_results": {"notes": ["The highest energy at which Rb 4p holds most of the states is −8.82 eV, and the next band begins 5.35 eV above that."]}, "run_times": {"this_property": ["Our DFT code, r²SCAN single point with density of states, 2 runs (10 atoms, 6×6×6 k-mesh, 11×11×11 k-mesh for the density of states): 10 to 12 s each on 16 vCPUs (Intel Xeon).", "Of these, the runs added for the analysis of the shells (methods run: r²SCAN) used 2.7 vCPU-minutes.", "Of these, the runs added for the analysis of the band edges (methods run: r²SCAN) used 3.2 vCPU-minutes.", "A calculation may also rest on runs that weren't added for it."]}}